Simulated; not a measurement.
{"material": "amorphous Ga₀.₈Al₀.₂O₁.₀₉N₀.₂₇ on 4H-SiC", "family": "amorphous insulators on GaN and silicon carbide", "design": {"channel": "4H-SiC", "host": "Ga", "guest": "Al", "share": 0.2, "nitrogen": 0.2}, "what": "one periodic stack of amorphous Ga₀.₈Al₀.₂O₁.₀₉N₀.₂₇ and 4H-SiC(0001), with two interfaces", "formula": "Al10Ga40C120H24N16O63Si120", "method": "Quenched from the melt with the learned potential PET-MAD, and partly relaxed in r²SCAN with the channel's inner planes held. The barriers use this stack's line-up, HSE06 edges for the channel, and dielectric-dependent PBE0 edges for the vibrating glass. The channel is two mirrored halves, whose backs are capped with hydrogen and face each other across a gap.", "check_against_measurements": {"summary": "Barriers for holes were compared with 18 photoemission values from three groups, mostly of simple oxides on GaN. A change of insulator within one group's values was 0.63 eV off, against 1.03 eV for predicting no change, but among the metal oxides alone it was hardly better than predicting no change. Barriers for electrons failed the same check (1.6 eV off, no better than no change), and oxynitrides, the interface's own dipole and the other properties are unchecked.", "properties": {"barrier for holes": {"bar": "missed, with an error in a change of 0.63 eV, where 0.5 was allowed and predicting no change gives 1.03", "least_change_taken_as_resolved": "0.65 eV"}}, "failed": {"barrier for electrons": "an error in a change of 1.63 eV, against a bar of 0.50 and 1.60 for predicting no change"}}, "known_limit": "Against 12 measured cases on GaN and SiC, ten of this method's conduction edges were within about 0.8 eV, as often high as low. MgO's was about 3 eV too low, and that of an oxide of Al and Ti 1.5 eV too high. So a change in the barrier for electrons between insulators was no better than predicting none.", "caveats": ["By our own rule, a cell is partly crystallised if its cations' strongest Bragg peak is over half a perfect crystal's. Glassy ones have 0.15 to 0.4 of it, and some lie between.", "The hybrid's gaps of these glasses can miss those of real films by about 2 eV either way. Silica's is 9.9 eV against a measured 8.9 (Afanas'ev and Stesmans, 2000), and MgO's barriers on GaN are 2.3 eV for holes and 0.1 for electrons, against a measured 1.2 and 2.8 (Supardan and colleagues, 2019)."], "quench_ps": 14.1, "partly_crystallised": false, "strongest_bragg_peak_of_the_cations": 0.439, "barriers_ev": {"electrons": -0.517, "holes": 1.58}, "r2scan_gap_at_one_k_point_ev": 2.237, "largest_force_left_ev_angstrom": 0.065, "structure_from_learned_potential": {"lattice_angstrom": [[9.228, 5.328, 0.0], [-9.228, 5.328, 0.0], [0.0, 0.0, 44.807]], "sites_fractional": [["Si", 0.001, 0.5037, 0.6124], ["Si", 0.1722, 0.8396, 0.6124], ["Si", 0.0043, 0.0028, 0.6119], ["Si", 0.1632, 0.3387, 0.6115], ["Si", 0.336, 0.6738, 0.6099], ["Si", 0.3376, 0.1731, 0.6115], ["Si", 0.5011, 0.5067, 0.6118], ["Si", 0.6727, 0.841, 0.6125], ["Si", 0.5013, 0.0045, 0.6113], ["Si", 0.6665, 0.3366, 0.6122], ["Si", 0.8347, 0.6684, 0.6127], ["Si", 0.8358, 0.1699, 0.6111], ["C", 0.1677, 0.6715, 0.5975], ["C", 0.3359, 0.0058, 0.5974], ["C", 0.1699, 0.1724, 0.5982], ["C", 0.3333, 0.5041, 0.5978], ["C", 0.504, 0.8394, 0.5975], ["C", 0.5017, 0.339, 0.5977], ["C", 0.6691, 0.6713, 0.5982], ["C", 0.8379, 0.0041, 0.5973], ["C", 0.6678, 0.1703, 0.5982], ["C", 0.8334, 0.5019, 0.5984], ["C", 0.0026, 0.8345, 0.5986], ["C", 0.999, 0.3371, 0.597], ["Si", 0.1664, 0.6675, 0.5555], ["Si", 0.3336, 0.0009, 0.5554], ["Si", 0.1671, 0.1677, 0.5557], ["Si", 0.3332, 0.5004, 0.5555], ["Si", 0.501, 0.8345, 0.5554], ["Si", 0.5002, 0.3344, 0.5555], ["Si", 0.6672, 0.6675, 0.5559], ["Si", 0.8342, 0.0004, 0.5555], ["Si", 0.6668, 0.1673, 0.5556], ["Si", 0.8332, 0.5002, 0.5559], ["Si", 0.0002, 0.8332, 0.5559], ["Si", 0.9998, 0.3338, 0.5553], ["C", 0.1667, 0.5, 0.5415], ["C", 0.3333, 0.8333, 0.5415], ["C", 0.1667, 1.0, 0.5415], ["C", 0.3333, 0.3333, 0.5415], ["C", 0.5, 0.6667, 0.5415], ["C", 0.5, 0.1667, 0.5415], ["C", 0.6667, 0.5, 0.5415], ["C", 0.8333, 0.8333, 0.5415], ["C", 0.6667, 1.0, 0.5415], ["C", 0.8333, 0.3333, 0.5415], ["C", 0.0, 0.6667, 0.5415], ["C", 0.0, 0.1667, 0.5415], ["Si", 0.1667, 0.5, 0.4992], ["Si", 0.3333, 0.8333, 0.4992], ["Si", 0.1667, 1.0, 0.4992], ["Si", 0.3333, 0.3333, 0.4992], ["Si", 0.5, 0.6667, 0.4992], ["Si", 0.5, 0.1667, 0.4992], ["Si", 0.6667, 0.5, 0.4992], ["Si", 0.8333, 0.8333, 0.4992], ["Si", 0.6667, 1.0, 0.4992], ["Si", 0.8333, 0.3333, 0.4992], ["Si", 0.0, 0.6667, 0.4992], ["Si", 0.0, 0.1667, 0.4992], ["C", 0.1667, 0.6667, 0.4851], ["C", 0.3333, 0.0, 0.4851], ["C", 0.1667, 0.1667, 0.4851], ["C", 0.3333, 0.5, 0.4851], ["C", 0.5, 0.8333, 0.4851], ["C", 0.5, 0.3333, 0.4851], ["C", 0.6667, 0.6667, 0.4851], ["C", 0.8333, 0.0, 0.4851], ["C", 0.6667, 0.1667, 0.4851], ["C", 0.8333, 0.5, 0.4851], ["C", 0.0, 0.8333, 0.4851], ["C", 0.0, 0.3333, 0.4851], ["Si", 0.1667, 0.6667, 0.443], ["Si", 0.3333, 0.0, 0.443], ["Si", 0.1667, 0.1667, 0.443], ["Si", 0.3333, 0.5, 0.443], ["Si", 0.5, 0.8333, 0.443], ["Si", 0.5, 0.3333, 0.443], ["Si", 0.6667, 0.6667, 0.443], ["Si", 0.8333, 0.0, 0.443], ["Si", 0.6667, 0.1667, 0.443], ["Si", 0.8333, 0.5, 0.443], ["Si", 0.0, 0.8333, 0.443], ["Si", 0.0, 0.3333, 0.443], ["C", 1.0, 0.5, 0.4291], ["C", 0.1667, 0.8333, 0.4291], ["C", 0.0, 0.0, 0.4291], ["C", 0.1667, 0.3333, 0.4291], ["C", 0.3333, 0.6667, 0.4291], ["C", 0.3333, 0.1667, 0.4291], ["C", 0.5, 0.5, 0.4291], ["C", 0.6667, 0.8333, 0.4291], ["C", 0.5, 1.0, 0.4291], ["C", 0.6667, 0.3333, 0.4291], ["C", 0.8333, 0.6667, 0.4291], ["C", 0.8333, 0.1667, 0.4291], ["Si", 1.0, 0.5, 0.3868], ["Si", 0.1667, 0.8333, 0.3868], ["Si", 0.0, 0.0, 0.3868], ["Si", 0.1667, 0.3333, 0.3868], ["Si", 0.3333, 0.6667, 0.3868], ["Si", 0.3333, 0.1667, 0.3868], ["Si", 0.5, 0.5, 0.3868], ["Si", 0.6667, 0.8333, 0.3868], ["Si", 0.5, 1.0, 0.3868], ["Si", 0.6667, 0.3333, 0.3868], ["Si", 0.8333, 0.6667, 0.3868], ["Si", 0.8333, 0.1667, 0.3868], ["C", 0.1667, 0.6667, 0.3728], ["C", 0.3333, 0.0, 0.3728], ["C", 0.1667, 0.1667, 0.3728], ["C", 0.3333, 0.5, 0.3728], ["C", 0.5, 0.8333, 0.3728], ["C", 0.5, 0.3333, 0.3728], ["C", 0.6667, 0.6667, 0.3728], ["C", 0.8333, 0.0, 0.3728], ["C", 0.6667, 0.1667, 0.3728], ["C", 0.8333, 0.5, 0.3728], ["C", 0.0, 0.8333, 0.3728], ["C", 0.0, 0.3333, 0.3728], ["H", 0.1667, 0.6667, 0.3489], ["H", 0.3333, 0.0, 0.3489], ["H", 0.1667, 0.1667, 0.3489], ["H", 0.3333, 0.5, 0.3489], ["H", 0.5, 0.8333, 0.3489], ["H", 0.5, 0.3333, 0.3489], ["H", 0.6667, 0.6667, 0.3489], ["H", 0.8333, 0.0, 0.3489], ["H", 0.6667, 0.1667, 0.3489], ["H", 0.8333, 0.5, 0.3489], ["H", 0.0, 0.8333, 0.3489], ["H", 0.0, 0.3333, 0.3489], ["Si", 0.9968, 0.4983, 0.9989], ["Si", 0.1696, 0.838, 0.9991], ["Si", 0.0019, 0.0009, 0.9979], ["Si", 0.1667, 0.3389, 0.0004], ["Si", 0.3309, 0.6682, 0.0012], ["Si", 0.336, 0.1683, 0.0017], ["Si", 0.4988, 0.503, 0.999], ["Si", 0.669, 0.8313, 0.0004], ["Si", 0.5016, 0.0007, 0.0012], ["Si", 0.6666, 0.3361, 0.0002], ["Si", 0.8354, 0.6682, 0.9988], ["Si", 0.8337, 0.166, 0.0009], ["C", 0.1627, 0.6671, 0.0133], ["C", 0.3351, 0.0006, 0.0147], ["C", 0.1663, 0.1689, 0.0131], ["C", 0.3324, 0.5026, 0.0144], ["C", 0.501, 0.8331, 0.0143], ["C", 0.5007, 0.3367, 0.0141], ["C", 0.668, 0.6658, 0.0139], ["C", 0.8359, 0.0002, 0.0138], ["C", 0.6677, 0.1681, 0.0139], ["C", 0.8345, 0.5017, 0.0134], ["C", 0.0024, 0.8363, 0.0129], ["C", 0.9984, 0.3346, 0.0142], ["Si", 0.1653, 0.6665, 0.0559], ["Si", 0.3335, 0.9998, 0.0565], ["Si", 0.1659, 0.1668, 0.0559], ["Si", 0.3333, 0.5004, 0.0563], ["Si", 0.5003, 0.833, 0.0564], ["Si", 0.5003, 0.3344, 0.0562], ["Si", 0.667, 0.6663, 0.0559], ["Si", 0.8342, 0.9998, 0.056], ["Si", 0.6668, 0.1669, 0.0563], ["Si", 0.8338, 0.5006, 0.0559], ["Si", 0.0003, 0.8342, 0.0556], ["Si", 0.9996, 0.3338, 0.0563], ["C", 0.1667, 0.5, 0.0701], ["C", 0.3333, 0.8333, 0.0701], ["C", 0.1667, 1.0, 0.0701], ["C", 0.3333, 0.3333, 0.0701], ["C", 0.5, 0.6667, 0.0701], ["C", 0.5, 0.1667, 0.0701], ["C", 0.6667, 0.5, 0.0701], ["C", 0.8333, 0.8333, 0.0701], ["C", 0.6667, 1.0, 0.0701], ["C", 0.8333, 0.3333, 0.0701], ["C", 0.0, 0.6667, 0.0701], ["C", 0.0, 0.1667, 0.0701], ["Si", 0.1667, 0.5, 0.1124], ["Si", 0.3333, 0.8333, 0.1124], ["Si", 0.1667, 1.0, 0.1124], ["Si", 0.3333, 0.3333, 0.1124], ["Si", 0.5, 0.6667, 0.1124], ["Si", 0.5, 0.1667, 0.1124], ["Si", 0.6667, 0.5, 0.1124], ["Si", 0.8333, 0.8333, 0.1124], ["Si", 0.6667, 1.0, 0.1124], ["Si", 0.8333, 0.3333, 0.1124], ["Si", 0.0, 0.6667, 0.1124], ["Si", 0.0, 0.1667, 0.1124], ["C", 0.1667, 0.6667, 0.1265], ["C", 0.3333, 0.0, 0.1265], ["C", 0.1667, 0.1667, 0.1265], ["C", 0.3333, 0.5, 0.1265], ["C", 0.5, 0.8333, 0.1265], ["C", 0.5, 0.3333, 0.1265], ["C", 0.6667, 0.6667, 0.1265], ["C", 0.8333, 0.0, 0.1265], ["C", 0.6667, 0.1667, 0.1265], ["C", 0.8333, 0.5, 0.1265], ["C", 0.0, 0.8333, 0.1265], ["C", 0.0, 0.3333, 0.1265], ["Si", 0.1667, 0.6667, 0.1686], ["Si", 0.3333, 0.0, 0.1686], ["Si", 0.1667, 0.1667, 0.1686], ["Si", 0.3333, 0.5, 0.1686], ["Si", 0.5, 0.8333, 0.1686], ["Si", 0.5, 0.3333, 0.1686], ["Si", 0.6667, 0.6667, 0.1686], ["Si", 0.8333, 0.0, 0.1686], ["Si", 0.6667, 0.1667, 0.1686], ["Si", 0.8333, 0.5, 0.1686], ["Si", 0.0, 0.8333, 0.1686], ["Si", 0.0, 0.3333, 0.1686], ["C", 1.0, 0.5, 0.1825], ["C", 0.1667, 0.8333, 0.1825], ["C", 0.0, 0.0, 0.1825], ["C", 0.1667, 0.3333, 0.1825], ["C", 0.3333, 0.6667, 0.1825], ["C", 0.3333, 0.1667, 0.1825], ["C", 0.5, 0.5, 0.1825], ["C", 0.6667, 0.8333, 0.1825], ["C", 0.5, 1.0, 0.1825], ["C", 0.6667, 0.3333, 0.1825], ["C", 0.8333, 0.6667, 0.1825], ["C", 0.8333, 0.1667, 0.1825], ["Si", 1.0, 0.5, 0.2248], ["Si", 0.1667, 0.8333, 0.2248], ["Si", 0.0, 0.0, 0.2248], ["Si", 0.1667, 0.3333, 0.2248], ["Si", 0.3333, 0.6667, 0.2248], ["Si", 0.3333, 0.1667, 0.2248], ["Si", 0.5, 0.5, 0.2248], ["Si", 0.6667, 0.8333, 0.2248], ["Si", 0.5, 1.0, 0.2248], ["Si", 0.6667, 0.3333, 0.2248], ["Si", 0.8333, 0.6667, 0.2248], ["Si", 0.8333, 0.1667, 0.2248], ["C", 0.1667, 0.6667, 0.2388], ["C", 0.3333, 0.0, 0.2388], ["C", 0.1667, 0.1667, 0.2388], ["C", 0.3333, 0.5, 0.2388], ["C", 0.5, 0.8333, 0.2388], ["C", 0.5, 0.3333, 0.2388], ["C", 0.6667, 0.6667, 0.2388], ["C", 0.8333, 0.0, 0.2388], ["C", 0.6667, 0.1667, 0.2388], ["C", 0.8333, 0.5, 0.2388], ["C", 0.0, 0.8333, 0.2388], ["C", 0.0, 0.3333, 0.2388], ["H", 0.1667, 0.6667, 0.2627], ["H", 0.3333, 0.0, 0.2627], ["H", 0.1667, 0.1667, 0.2627], ["H", 0.3333, 0.5, 0.2627], ["H", 0.5, 0.8333, 0.2627], ["H", 0.5, 0.3333, 0.2627], ["H", 0.6667, 0.6667, 0.2627], ["H", 0.8333, 0.0, 0.2627], ["H", 0.6667, 0.1667, 0.2627], ["H", 0.8333, 0.5, 0.2627], ["H", 0.0, 0.8333, 0.2627], ["H", 0.0, 0.3333, 0.2627], ["O", 0.1511, 0.8227, 0.7983], ["O", 0.2293, 0.3762, 0.8038], ["O", 0.9836, 0.5007, 0.7985], ["Ga", 0.6596, 0.9868, 0.944], ["Ga", 0.1905, 0.025, 0.9358], ["Al", 0.2225, 0.333, 0.8936], ["Ga", 0.86, 0.9968, 0.8188], ["O", 0.4805, 0.8205, 0.9225], ["O", 0.9888, 0.6471, 0.8572], ["Ga", 0.2263, 0.3539, 0.7268], ["Ga", 0.5125, 0.7425, 0.823], ["Al", 0.8384, 0.4737, 0.8669], ["O", 0.0452, 0.0468, 0.7999], ["Al", 0.7037, 0.1915, 0.7321], ["N", 0.498, 0.5098, 0.6508], ["O", 0.3372, 0.6863, 0.6469], ["O", 0.3236, 0.8417, 0.7478], ["Ga", 0.3724, 0.5374, 0.7779], ["Al", 0.0174, 0.7557, 0.8258], ["N", 0.2033, 0.6887, 0.6962], ["O", 0.5092, 0.5687, 0.8107], ["O", 0.4955, 0.6973, 0.7491], ["N", 0.4844, 0.5031, 0.9614], ["N", 0.6719, 0.6915, 0.9064], ["N", 0.0166, 0.0046, 0.65], ["Ga", 0.8453, 0.6817, 0.7639], ["O", 0.381, 0.3921, 0.7514], ["O", 0.4914, 0.8267, 0.6934], ["O", 0.3563, 0.0155, 0.919], ["O", 0.3908, 0.4258, 0.8692], ["O", 0.3412, 0.1654, 0.9654], ["O", 0.8545, 0.7128, 0.8076], ["Ga", 0.0021, 0.1627, 0.668], ["O", 0.6513, 0.3339, 0.6491], ["Al", 0.0468, 0.0107, 0.8682], ["Al", 0.3474, 0.8478, 0.6714], ["O", 0.1919, 0.8573, 0.9624], ["O", 0.6536, 0.1452, 0.6943], ["Ga", 0.6889, 0.8504, 0.8812], ["Ga", 0.3263, 0.3591, 0.6686], ["N", 0.6716, 0.8974, 0.8015], ["O", 0.2005, 0.8615, 0.649], ["Ga", 0.8259, 0.8086, 0.9404], ["Ga", 0.5852, 0.5044, 0.8825], ["O", 0.3161, 0.5065, 0.6966], ["Ga", 0.3636, 0.03, 0.7384], ["N", 0.0061, 0.0017, 0.9573], ["O", 0.2167, 0.0392, 0.7594], ["O", 0.1506, 0.3475, 0.9637], ["Ga", 0.6905, 0.0111, 0.6745], ["Ga", 0.1687, 0.5346, 0.9384], ["Al", 0.339, 0.856, 0.9393], ["O", 0.109, 0.9335, 0.8418], ["O", 0.0088, 0.5084, 0.6483], ["O", 0.9898, 0.4857, 0.9605], ["O", 0.8389, 0.1658, 0.6477], ["Ga", 0.1692, 0.5304, 0.6693], ["N", 0.6748, 0.8305, 0.9621], ["O", 0.1961, 0.506, 0.7496], ["O", 0.7256, 0.2295, 0.9124], ["Ga", 0.304, 0.3197, 0.8349], ["Ga", 0.8767, 0.3296, 0.8165], ["O", 0.5435, 0.3479, 0.9099], ["O", 0.6911, 0.6803, 0.6951], ["Ga", 0.6184, 0.0455, 0.7924], ["N", 0.0383, 0.8916, 0.7031], ["O", 0.0278, 0.2749, 0.908], ["O", 0.6659, 0.3398, 0.9641], ["Ga", 0.5249, 0.1645, 0.9015], ["O", 0.8779, 0.3324, 0.8587], ["Ga", 0.0411, 0.0024, 0.7379], ["Ga", 0.0789, 0.7441, 0.7114], ["Ga", 0.5256, 0.6672, 0.9383], ["Ga", 0.0489, 0.7232, 0.8966], ["O", 0.6801, 0.2298, 0.8078], ["O", 0.2088, 0.2137, 0.6959], ["O", 0.9898, 0.6537, 0.746], ["N", 0.8641, 0.9938, 0.8607], ["O", 0.766, 0.0076, 0.9104], ["O", 0.557, 0.3577, 0.6988], ["Ga", 0.6632, 0.5146, 0.6715], ["Ga", 0.8502, 0.1776, 0.886], ["O", 0.5235, 0.1108, 0.864], ["Ga", 0.8064, 0.4014, 0.936], ["O", 0.0652, 0.1898, 0.7449], ["O", 0.3481, 0.1797, 0.6494], ["O", 0.9087, 0.1868, 0.8032], ["N", 0.1544, 0.3459, 0.6504], ["Ga", 0.5369, 0.691, 0.6737], ["O", 0.3588, 0.0273, 0.6948], ["N", 0.6652, 0.4437, 0.8481], ["O", 0.5406, 0.1951, 0.7453], ["O", 0.0489, 0.9024, 0.9023], ["O", 0.8297, 0.662, 0.6496], ["O", 0.8595, 0.03, 0.6954], ["O", 0.6708, 0.0331, 0.752], ["O", 0.8509, 0.856, 0.7523], ["Ga", 0.3463, 0.6972, 0.7252], ["O", 0.8725, 0.3374, 0.737], ["O", 0.4298, 0.9908, 0.7993], ["O", 0.1523, 0.2036, 0.8627], ["N", 0.2, 0.7023, 0.9118], ["O", 0.3454, 0.6854, 0.7998], ["O", 0.846, 0.6725, 0.9624], ["O", 0.3169, 0.6731, 0.9645], ["Al", 0.2032, 0.0186, 0.803], ["Ga", 0.0041, 0.4877, 0.7581], ["Ga", 0.4218, 0.3324, 0.9414], ["Ga", 0.0094, 0.177, 0.9439], ["Al", 0.528, 0.1899, 0.6762], ["Ga", 0.668, 0.5368, 0.8098], ["O", 0.8338, 0.1575, 0.9636], ["Ga", 0.54, 0.2264, 0.8338], ["Ga", 0.1821, 0.0177, 0.6734], ["O", 0.8702, 0.5345, 0.9051], ["O", 0.3589, 0.1942, 0.8182], ["Ga", 0.6747, 0.8581, 0.7587], ["O", 0.5035, 0.991, 0.9642], ["O", 0.2435, 0.2204, 0.9201], ["N", 0.5062, 0.7729, 0.8627], ["O", 0.4965, 0.0069, 0.6487], ["Al", 0.3058, 0.8171, 0.7874], ["Ga", 0.0784, 0.2239, 0.785], ["N", 0.6804, 0.8509, 0.6506], ["Ga", 0.3581, 0.7064, 0.8894], ["Ga", 0.5481, 0.3802, 0.7421], ["O", 0.2948, 0.5143, 0.9112], ["N", 0.6839, 0.503, 0.769], ["Ga", 0.8556, 0.8507, 0.6766]]}, "structure_after_r2scan": {"lattice_angstrom": [[9.228, 5.328, 0.0], [-9.228, 5.328, 0.0], [0.0, 0.0, 44.807]], "sites_fractional": [["Si", 0.9994, 0.4998, 0.6121], ["Si", 0.1707, 0.8348, 0.612], ["Si", 0.0031, 0.998, 0.6117], ["Si", 0.1619, 0.3343, 0.6112], ["Si", 0.3342, 0.6694, 0.6097], ["Si", 0.3364, 0.1685, 0.6116], ["Si", 0.4993, 0.5022, 0.6118], ["Si", 0.6712, 0.8372, 0.6122], ["Si", 0.4997, 0.0003, 0.6113], ["Si", 0.6655, 0.3326, 0.6123], ["Si", 0.833, 0.6641, 0.6126], ["Si", 0.8354, 0.1667, 0.6111], ["C", 0.1666, 0.6678, 0.5973], ["C", 0.3347, 0.0021, 0.5974], ["C", 0.169, 0.1684, 0.5982], ["C", 0.3322, 0.5006, 0.5977], ["C", 0.5024, 0.8356, 0.5975], ["C", 0.5007, 0.3352, 0.5979], ["C", 0.6676, 0.6677, 0.5982], ["C", 0.837, 0.001, 0.5973], ["C", 0.6669, 0.1667, 0.5984], ["C", 0.8319, 0.4983, 0.5984], ["C", 0.0011, 0.8304, 0.5984], ["C", 0.998, 0.3337, 0.5969], ["Si", 0.1662, 0.6669, 0.5554], ["Si", 0.3335, 0.0004, 0.5554], ["Si", 0.1671, 0.167, 0.5557], ["Si", 0.333, 0.4998, 0.5554], ["Si", 0.5007, 0.834, 0.5554], ["Si", 0.5, 0.3337, 0.5556], ["Si", 0.6669, 0.6669, 0.5558], ["Si", 0.8341, 0.9999, 0.5555], ["Si", 0.6667, 0.1668, 0.5557], ["Si", 0.8329, 0.4995, 0.5559], ["Si", 1.0, 0.8323, 0.5559], ["Si", 0.9995, 0.3332, 0.5553], ["C", 0.1667, 0.5, 0.5415], ["C", 0.3333, 0.8333, 0.5415], ["C", 0.1667, 1.0, 0.5415], ["C", 0.3333, 0.3333, 0.5415], ["C", 0.5, 0.6667, 0.5415], ["C", 0.5, 0.1667, 0.5415], ["C", 0.6667, 0.5, 0.5415], ["C", 0.8333, 0.8333, 0.5415], ["C", 0.6667, 1.0, 0.5415], ["C", 0.8333, 0.3333, 0.5415], ["C", 0.0, 0.6667, 0.5415], ["C", 0.0, 0.1667, 0.5415], ["Si", 0.1667, 0.5, 0.4992], ["Si", 0.3333, 0.8333, 0.4992], ["Si", 0.1667, 1.0, 0.4992], ["Si", 0.3333, 0.3333, 0.4992], ["Si", 0.5, 0.6667, 0.4992], ["Si", 0.5, 0.1667, 0.4992], ["Si", 0.6667, 0.5, 0.4992], ["Si", 0.8333, 0.8333, 0.4992], ["Si", 0.6667, 1.0, 0.4992], ["Si", 0.8333, 0.3333, 0.4992], ["Si", 0.0, 0.6667, 0.4992], ["Si", 0.0, 0.1667, 0.4992], ["C", 0.1667, 0.6667, 0.4851], ["C", 0.3333, 0.0, 0.4851], ["C", 0.1667, 0.1667, 0.4851], ["C", 0.3333, 0.5, 0.4851], ["C", 0.5, 0.8333, 0.4851], ["C", 0.5, 0.3333, 0.4851], ["C", 0.6667, 0.6667, 0.4851], ["C", 0.8333, 0.0, 0.4851], ["C", 0.6667, 0.1667, 0.4851], ["C", 0.8333, 0.5, 0.4851], ["C", 0.0, 0.8333, 0.4851], ["C", 0.0, 0.3333, 0.4851], ["Si", 0.1667, 0.6667, 0.443], ["Si", 0.3333, 0.0, 0.443], ["Si", 0.1667, 0.1667, 0.443], ["Si", 0.3333, 0.5, 0.443], ["Si", 0.5, 0.8333, 0.443], ["Si", 0.5, 0.3333, 0.443], ["Si", 0.6667, 0.6667, 0.443], ["Si", 0.8333, 0.0, 0.443], ["Si", 0.6667, 0.1667, 0.443], ["Si", 0.8333, 0.5, 0.443], ["Si", 0.0, 0.8333, 0.443], ["Si", 0.0, 0.3333, 0.443], ["C", 1.0, 0.5, 0.4291], ["C", 0.1667, 0.8333, 0.4291], ["C", 0.0, 0.0, 0.4291], ["C", 0.1667, 0.3333, 0.4291], ["C", 0.3333, 0.6667, 0.4291], ["C", 0.3333, 0.1667, 0.4291], ["C", 0.5, 0.5, 0.4291], ["C", 0.6667, 0.8333, 0.4291], ["C", 0.5, 1.0, 0.4291], ["C", 0.6667, 0.3333, 0.4291], ["C", 0.8333, 0.6667, 0.4291], ["C", 0.8333, 0.1667, 0.4291], ["Si", 1.0, 0.5, 0.3868], ["Si", 0.1667, 0.8333, 0.3868], ["Si", 0.0, 0.0, 0.3868], ["Si", 0.1667, 0.3333, 0.3868], ["Si", 0.3333, 0.6667, 0.3868], ["Si", 0.3333, 0.1667, 0.3868], ["Si", 0.5, 0.5, 0.3868], ["Si", 0.6667, 0.8333, 0.3868], ["Si", 0.5, 1.0, 0.3868], ["Si", 0.6667, 0.3333, 0.3868], ["Si", 0.8333, 0.6667, 0.3868], ["Si", 0.8333, 0.1667, 0.3868], ["C", 0.1667, 0.6667, 0.3728], ["C", 0.3333, 0.0, 0.3728], ["C", 0.1667, 0.1667, 0.3728], ["C", 0.3333, 0.5, 0.3728], ["C", 0.5, 0.8333, 0.3728], ["C", 0.5, 0.3333, 0.3728], ["C", 0.6667, 0.6667, 0.3728], ["C", 0.8333, 0.0, 0.3728], ["C", 0.6667, 0.1667, 0.3728], ["C", 0.8333, 0.5, 0.3728], ["C", 0.0, 0.8333, 0.3728], ["C", 0.0, 0.3333, 0.3728], ["H", 0.1667, 0.6667, 0.3489], ["H", 0.3333, 0.0, 0.3489], ["H", 0.1667, 0.1667, 0.3489], ["H", 0.3333, 0.5, 0.3489], ["H", 0.5, 0.8333, 0.3489], ["H", 0.5, 0.3333, 0.3489], ["H", 0.6667, 0.6667, 0.3489], ["H", 0.8333, 0.0, 0.3489], ["H", 0.6667, 0.1667, 0.3489], ["H", 0.8333, 0.5, 0.3489], ["H", 0.0, 0.8333, 0.3489], ["H", 0.0, 0.3333, 0.3489], ["Si", 0.9943, 0.4944, 0.9991], ["Si", 0.1674, 0.8339, 0.9998], ["Si", 0.0012, 0.9979, 0.9983], ["Si", 0.1653, 0.3364, 0.0005], ["Si", 0.3289, 0.6654, 0.0011], ["Si", 0.3358, 0.1655, 0.0022], ["Si", 0.4971, 0.5007, 0.9989], ["Si", 0.6685, 0.831, 0.9991], ["Si", 0.4987, 0.9964, 0.0006], ["Si", 0.6642, 0.3343, 0.0006], ["Si", 0.834, 0.6659, 0.9985], ["Si", 0.8336, 0.1639, 0.0005], ["C", 0.161, 0.6638, 0.0135], ["C", 0.3336, 0.9977, 0.0149], ["C", 0.1662, 0.1672, 0.013], ["C", 0.3312, 0.5005, 0.0143], ["C", 0.4999, 0.8305, 0.0139], ["C", 0.499, 0.3347, 0.0145], ["C", 0.6668, 0.6649, 0.0134], ["C", 0.8349, 0.9983, 0.0136], ["C", 0.6663, 0.1654, 0.0133], ["C", 0.833, 0.4997, 0.0135], ["C", 0.0008, 0.8334, 0.0132], ["C", 0.9975, 0.3318, 0.0143], ["Si", 0.1648, 0.6658, 0.056], ["Si", 0.3334, 0.9992, 0.0566], ["Si", 0.1658, 0.1665, 0.0559], ["Si", 0.333, 0.5001, 0.0562], ["Si", 0.5002, 0.8324, 0.0561], ["Si", 0.5001, 0.3342, 0.0563], ["Si", 0.6666, 0.6662, 0.0556], ["Si", 0.8338, 0.9993, 0.0559], ["Si", 0.6666, 0.1662, 0.056], ["Si", 0.8337, 0.5004, 0.0559], ["Si", 0.0, 0.8335, 0.0557], ["Si", 0.9994, 0.3332, 0.0563], ["C", 0.1667, 0.5, 0.0701], ["C", 0.3333, 0.8333, 0.0701], ["C", 0.1667, 1.0, 0.0701], ["C", 0.3333, 0.3333, 0.0701], ["C", 0.5, 0.6667, 0.0701], ["C", 0.5, 0.1667, 0.0701], ["C", 0.6667, 0.5, 0.0701], ["C", 0.8333, 0.8333, 0.0701], ["C", 0.6667, 1.0, 0.0701], ["C", 0.8333, 0.3333, 0.0701], ["C", 0.0, 0.6667, 0.0701], ["C", 0.0, 0.1667, 0.0701], ["Si", 0.1667, 0.5, 0.1124], ["Si", 0.3333, 0.8333, 0.1124], ["Si", 0.1667, 1.0, 0.1124], ["Si", 0.3333, 0.3333, 0.1124], ["Si", 0.5, 0.6667, 0.1124], ["Si", 0.5, 0.1667, 0.1124], ["Si", 0.6667, 0.5, 0.1124], ["Si", 0.8333, 0.8333, 0.1124], ["Si", 0.6667, 1.0, 0.1124], ["Si", 0.8333, 0.3333, 0.1124], ["Si", 0.0, 0.6667, 0.1124], ["Si", 0.0, 0.1667, 0.1124], ["C", 0.1667, 0.6667, 0.1265], ["C", 0.3333, 0.0, 0.1265], ["C", 0.1667, 0.1667, 0.1265], ["C", 0.3333, 0.5, 0.1265], ["C", 0.5, 0.8333, 0.1265], ["C", 0.5, 0.3333, 0.1265], ["C", 0.6667, 0.6667, 0.1265], ["C", 0.8333, 0.0, 0.1265], ["C", 0.6667, 0.1667, 0.1265], ["C", 0.8333, 0.5, 0.1265], ["C", 0.0, 0.8333, 0.1265], ["C", 0.0, 0.3333, 0.1265], ["Si", 0.1667, 0.6667, 0.1686], ["Si", 0.3333, 0.0, 0.1686], ["Si", 0.1667, 0.1667, 0.1686], ["Si", 0.3333, 0.5, 0.1686], ["Si", 0.5, 0.8333, 0.1686], ["Si", 0.5, 0.3333, 0.1686], ["Si", 0.6667, 0.6667, 0.1686], ["Si", 0.8333, 0.0, 0.1686], ["Si", 0.6667, 0.1667, 0.1686], ["Si", 0.8333, 0.5, 0.1686], ["Si", 0.0, 0.8333, 0.1686], ["Si", 0.0, 0.3333, 0.1686], ["C", 1.0, 0.5, 0.1825], ["C", 0.1667, 0.8333, 0.1825], ["C", 0.0, 0.0, 0.1825], ["C", 0.1667, 0.3333, 0.1825], ["C", 0.3333, 0.6667, 0.1825], ["C", 0.3333, 0.1667, 0.1825], ["C", 0.5, 0.5, 0.1825], ["C", 0.6667, 0.8333, 0.1825], ["C", 0.5, 1.0, 0.1825], ["C", 0.6667, 0.3333, 0.1825], ["C", 0.8333, 0.6667, 0.1825], ["C", 0.8333, 0.1667, 0.1825], ["Si", 1.0, 0.5, 0.2248], ["Si", 0.1667, 0.8333, 0.2248], ["Si", 0.0, 0.0, 0.2248], ["Si", 0.1667, 0.3333, 0.2248], ["Si", 0.3333, 0.6667, 0.2248], ["Si", 0.3333, 0.1667, 0.2248], ["Si", 0.5, 0.5, 0.2248], ["Si", 0.6667, 0.8333, 0.2248], ["Si", 0.5, 1.0, 0.2248], ["Si", 0.6667, 0.3333, 0.2248], ["Si", 0.8333, 0.6667, 0.2248], ["Si", 0.8333, 0.1667, 0.2248], ["C", 0.1667, 0.6667, 0.2388], ["C", 0.3333, 0.0, 0.2388], ["C", 0.1667, 0.1667, 0.2388], ["C", 0.3333, 0.5, 0.2388], ["C", 0.5, 0.8333, 0.2388], ["C", 0.5, 0.3333, 0.2388], ["C", 0.6667, 0.6667, 0.2388], ["C", 0.8333, 0.0, 0.2388], ["C", 0.6667, 0.1667, 0.2388], ["C", 0.8333, 0.5, 0.2388], ["C", 0.0, 0.8333, 0.2388], ["C", 0.0, 0.3333, 0.2388], ["H", 0.1667, 0.6667, 0.2627], ["H", 0.3333, 0.0, 0.2627], ["H", 0.1667, 0.1667, 0.2627], ["H", 0.3333, 0.5, 0.2627], ["H", 0.5, 0.8333, 0.2627], ["H", 0.5, 0.3333, 0.2627], ["H", 0.6667, 0.6667, 0.2627], ["H", 0.8333, 0.0, 0.2627], ["H", 0.6667, 0.1667, 0.2627], ["H", 0.8333, 0.5, 0.2627], ["H", 0.0, 0.8333, 0.2627], ["H", 0.0, 0.3333, 0.2627], ["O", 0.1404, 0.7912, 0.7982], ["O", 0.2212, 0.348, 0.8043], ["O", 0.9716, 0.4751, 0.7996], ["Ga", 0.6599, 0.998, 0.9407], ["Ga", 0.1904, 0.0161, 0.9386], ["Al", 0.2181, 0.313, 0.8935], ["Ga", 0.8518, 0.9641, 0.8169], ["O", 0.4741, 0.808, 0.9217], ["O", 0.9745, 0.6154, 0.8581], ["Ga", 0.2134, 0.3319, 0.727], ["Ga", 0.502, 0.7147, 0.8231], ["Al", 0.827, 0.4391, 0.8674], ["O", 0.0374, 0.0173, 0.7993], ["Al", 0.6918, 0.167, 0.7328], ["N", 0.4944, 0.5027, 0.6511], ["O", 0.3339, 0.6777, 0.6467], ["O", 0.3161, 0.817, 0.7479], ["Ga", 0.363, 0.5111, 0.778], ["Al", 0.0074, 0.7217, 0.826], ["N", 0.197, 0.674, 0.6958], ["O", 0.5012, 0.543, 0.8106], ["O", 0.4841, 0.671, 0.749], ["N", 0.4815, 0.499, 0.961], ["N", 0.6659, 0.6728, 0.9056], ["N", 0.0146, 0.9954, 0.65], ["Ga", 0.834, 0.6559, 0.764], ["O", 0.369, 0.3672, 0.7512], ["O", 0.4832, 0.8089, 0.6937], ["O", 0.3377, 0.9942, 0.9188], ["O", 0.3817, 0.4028, 0.8685], ["O", 0.3445, 0.16, 0.9659], ["O", 0.8455, 0.6862, 0.8077], ["Ga", 0.0041, 0.1535, 0.6681], ["O", 0.6489, 0.3268, 0.6493], ["Al", 0.0387, 0.9772, 0.8684], ["Al", 0.3432, 0.8363, 0.6716], ["O", 0.1868, 0.8493, 0.9631], ["O", 0.6484, 0.132, 0.6945], ["Ga", 0.678, 0.8271, 0.8807], ["Ga", 0.3224, 0.3508, 0.6689], ["N", 0.6612, 0.8686, 0.8011], ["O", 0.1973, 0.8518, 0.6489], ["Ga", 0.8345, 0.8116, 0.9397], ["Ga", 0.577, 0.484, 0.8824], ["O", 0.3034, 0.4876, 0.6977], ["Ga", 0.3539, 0.0041, 0.7383], ["N", 0.0086, 0.9984, 0.9577], ["O", 0.2068, 0.0099, 0.7596], ["O", 0.1493, 0.3437, 0.9635], ["Ga", 0.694, 0.0072, 0.6737], ["Ga", 0.1651, 0.5225, 0.9389], ["Al", 0.3315, 0.8399, 0.94], ["O", 0.1001, 0.9012, 0.8418], ["O", 0.0052, 0.5018, 0.648], ["O", 0.9833, 0.474, 0.9609], ["O", 0.84, 0.1605, 0.6478], ["Ga", 0.1642, 0.5196, 0.6684], ["N", 0.679, 0.8363, 0.9604], ["O", 0.1823, 0.4796, 0.7502], ["O", 0.6854, 0.1798, 0.9199], ["Ga", 0.2954, 0.29, 0.8352], ["Ga", 0.8655, 0.2998, 0.8161], ["O", 0.5345, 0.3296, 0.9095], ["O", 0.6871, 0.6699, 0.695], ["Ga", 0.6068, 0.0157, 0.7927], ["N", 0.0321, 0.8743, 0.7029], ["O", 0.0226, 0.25, 0.9062], ["O", 0.6592, 0.3428, 0.9647], ["Ga", 0.5081, 0.1416, 0.9026], ["O", 0.8635, 0.2944, 0.8588], ["Ga", 0.0321, 0.9774, 0.7384], ["Ga", 0.0688, 0.7236, 0.7111], ["Ga", 0.5347, 0.6672, 0.9384], ["Ga", 0.0307, 0.6912, 0.8981], ["O", 0.6689, 0.1999, 0.808], ["O", 0.1986, 0.1987, 0.6951], ["O", 0.977, 0.6277, 0.7453], ["N", 0.8587, 0.9653, 0.8588], ["O", 0.764, 0.9902, 0.908], ["O", 0.5483, 0.3424, 0.6988], ["Ga", 0.6574, 0.503, 0.6715], ["Ga", 0.8691, 0.1378, 0.8798], ["O", 0.5132, 0.0899, 0.8651], ["Ga", 0.794, 0.3662, 0.9377], ["O", 0.0574, 0.1644, 0.7453], ["O", 0.3465, 0.1712, 0.6497], ["O", 0.9023, 0.1591, 0.8037], ["N", 0.153, 0.3386, 0.6502], ["Ga", 0.5369, 0.6849, 0.6729], ["O", 0.3524, 0.0097, 0.6948], ["N", 0.6558, 0.4161, 0.8482], ["O", 0.5288, 0.1711, 0.7453], ["O", 0.0214, 0.8679, 0.9029], ["O", 0.8253, 0.6556, 0.6496], ["O", 0.8578, 0.0204, 0.6951], ["O", 0.6579, 0.0066, 0.752], ["O", 0.8409, 0.8311, 0.7525], ["Ga", 0.3389, 0.6746, 0.7242], ["O", 0.8587, 0.3117, 0.7396], ["O", 0.4186, 0.9599, 0.8], ["O", 0.1457, 0.1721, 0.8636], ["N", 0.1908, 0.6854, 0.9125], ["O", 0.3346, 0.6561, 0.7999], ["O", 0.8459, 0.6731, 0.9623], ["O", 0.311, 0.667, 0.9645], ["Al", 0.1944, 0.9874, 0.8033], ["Ga", 0.995, 0.4653, 0.7588], ["Ga", 0.4244, 0.3266, 0.942], ["Ga", 0.0125, 0.1714, 0.9439], ["Al", 0.5227, 0.1765, 0.6757], ["Ga", 0.6587, 0.5096, 0.81], ["O", 0.8391, 0.1574, 0.9631], ["Ga", 0.5308, 0.2006, 0.8342], ["Ga", 0.1769, 0.003, 0.6732], ["O", 0.8588, 0.4927, 0.9057], ["O", 0.3487, 0.1642, 0.8183], ["Ga", 0.6626, 0.8311, 0.7583], ["O", 0.4949, 0.979, 0.9639], ["O", 0.2414, 0.2095, 0.9215], ["N", 0.4958, 0.7533, 0.8622], ["O", 0.4939, 0.9995, 0.6488], ["Al", 0.2958, 0.7878, 0.7872], ["Ga", 0.0719, 0.1967, 0.7854], ["N", 0.6793, 0.8452, 0.6505], ["Ga", 0.3492, 0.6866, 0.89], ["Ga", 0.5366, 0.3562, 0.7419], ["O", 0.2797, 0.4941, 0.9096], ["N", 0.6726, 0.4773, 0.7691], ["Ga", 0.8529, 0.8399, 0.676]]}, "definitions": "The barrier for holes is the channel's valence edge less the insulator's, and that for electrons is the insulator's conduction edge less the channel's. By our own rule, the glass's valence edge passes over one filled level for every 20 anions, which in oxides usually puts it 0.2 to 0.7 eV under the highest, and with nitrogen can put it further. Its conduction edge passes over up to as many empty levels that are spread over fewer than ten atoms.", "run_times": ["r²SCAN and HSE06 on the channel's crystal (8 atoms): 8 s on 16 vCPUs (Intel Xeon).", "melt, quench and vibrations of the glass with PET-MAD, 6 runs (130 atoms): 993 to 3,132 s each on 4 vCPUs (AMD EPYC, Intel Xeon).", "r²SCAN relaxation of the glass in the DFT code, 6 runs (130 atoms): 230 to 452 s each on 16 vCPUs (Intel Xeon).", "levels of the glass in the DFT code, once with HSE06 and twice with dielectric-dependent PBE0, 6 runs (130 atoms): 553 to 973 s each on 16 vCPUs (AMD EPYC, Intel Xeon).", "melt and quench of the insulator on the channel with PET-MAD, 10 runs (297 atoms): 1,329 to 4,866 s each on 16 vCPUs (AMD EPYC).", "r²SCAN relaxation of the stack in the DFT code, 10 runs (393 atoms): 196 to 638 s each on 16 vCPUs (Intel Xeon)."]}